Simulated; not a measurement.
{"material": "Au(111) on OsB₂(110) (ruthenium diboride structure)", "family": "metal films on borides", "design": {"metal": "Au(111)", "substrate": "OsB2(110)"}, "interface": "Au(111) on OsB₂(110) (ruthenium diboride structure)", "metal_structure": "fcc", "model": "A clean film on a clean face, at 0 K. It is strained to a common cell with at least six of its atoms to a layer, and never to a smaller one or a multiple of that, even where the two lattices match, so it usually meets the face at many different sites. The work of adhesion is the work to part them, or twice the metal's surface energy if that is less. The contact angle follows from it by the Young–Dupré equation.", "method": "r²SCAN+rVV10 with PAW at 450 eV, in the DFT code. The learned potential PET-MAD searched for the face's reconstruction and the film's placing, and DFT relaxed the lowest that it found, with the ceramic's lower half held and the film's outer layers rigid. There is no dipole correction. Each material's crystal and surface energy, and an insulator's band edges, were calculated once beforehand, and aren't among this design's timed runs.", "check_against_measurements": {"summary": "The work of adhesion was compared with published wetting, mostly read at second hand (Samsonov 1973, Passerone 2006 and 2007, and others). Nearly all is of liquid drops, whose works were divided by 0.78, the median ratio of the liquids' measured tensions to the calculated surface energies. On 18 pairs, changes were 1.21 J/m² off, against 1.36 for predicting none. All 18 were calculated to wet fully, though 13 were measured at over 90°, perhaps on oxidised faces. Each value is then twice the metal's surface energy, whatever the substrate. With one disputed pair, Cu on TiB₂, the method is no better than predicting no change. The height is unchecked. Those pairs are all on TiB₂, ZrB₂ and HfB₂, so the other borides are unchecked, as are films of Sb, Bi and compounds.", "properties": {"work of adhesion": {"bar": "missed, with an error in a change of 1.21 J/m² where at most 0.45 was allowed, and 55% of signs right where 80% were needed", "least_change_taken_as_resolved": "1.3 J/m²"}}}, "work_of_adhesion_J_per_m2": 2.45, "work_to_part_J_per_m2": 2.49, "work_to_part_before_sides_relax_J_per_m2": 2.63, "work_to_part_by_PET_MAD_J_per_m2": 1.55, "given_back_as_sides_relax_J_per_m2": {"film": 0.07, "ceramic": 0.07}, "contact_angle_degrees": 0, "metal_surface_energy_J_per_m2": 1.22, "ceramic_surface_energy_mean_of_both_faces_J_per_m2": 2.48, "first_layer_above_highest_ceramic_atom_angstrom": 2.09, "first_layer_to_nearest_ceramic_atom": {"Au–B": {"least_angstrom": 2.17, "mean_angstrom": 2.48, "film_atoms": 16, "film_atoms_near_the_least": 10, "near_means_within_angstrom": 0.35}, "Au–Os": {"least_angstrom": 2.77, "mean_angstrom": 2.96, "film_atoms": 16, "film_atoms_near_the_least": 14, "near_means_within_angstrom": 0.35}}, "in_the_top_angstrom_of_a_cell_of_the_bare_face": "4 B and 2 Os", "area_angstrom2": 111.7, "film_principal_strains": [0.0134, -0.0541], "angle_as_laid_between_film_shortest_in_plane_bond_and_face_shortest_repeat_degrees": 28.3, "k_mesh": [5, 2, 1], "crystals": ["OsB₂ is indexed in Pmmn, with a = 2.871 Å, b = 4.674 Å, c = 4.071 Å, as DFT relaxed it. It started from the Crystallography Open Database's entry 1510804, which PET-MAD relaxed first."], "structure_relaxed_by_PET_MAD": {"cell_angstrom": [[-5.485, 0.0, 0.0], [0.0, -20.357, 0.0], [0.0, 0.0, 28.702]], "elements": ["B", "B", "B", "B", "B", "B", "B", "B", "B", "B", "Os", "Os", "Os", "Os", "Os", "Os", "Os", "Os", "Os", "Os", "B", "B", "B", "B", "B", "B", "B", "B", "B", "B", "B", "B", "B", "B", "B", "B", "B", "B", "B", "B", "Os", "Os", "Os", "Os", "Os", "Os", "Os", "Os", "Os", "Os", "B", "B", "B", "B", "B", "B", "B", "B", "B", "B", "B", "B", "B", "B", "B", "B", "B", "B", "B", "B", "Os", "Os", "Os", "Os", "Os", "Os", "Os", "Os", "Os", "Os", "B", "B", "B", "B", "B", "B", "B", "B", "B", "B", "B", "B", "B", "B", "B", "B", "B", "B", "B", "B", "Os", "Os", "Os", "Os", "Os", "Os", "Os", "Os", "Os", "Os", "B", "B", "B", "B", "B", "B", "B", "B", "B", "B", "Au", "Au", "Au", "Au", "Au", "Au", "Au", "Au", "Au", "Au", "Au", "Au", "Au", "Au", "Au", "Au", "Au", "Au", "Au", "Au", "Au", "Au", "Au", "Au", "Au", "Au", "Au", "Au", "Au", "Au", "Au", "Au", "Au", "Au", "Au", "Au", "Au", "Au", "Au", "Au", "Au", "Au", "Au", "Au", "Au", "Au", "Au", "Au", "Au", "Au", "Au", "Au", "Au", "Au", "Au", "Au", "Au", "Au", "Au", "Au", "Au", "Au", "Au", "Au"], "positions_angstrom": [[-1.711, -14.81, 5.5], [-1.711, -10.739, 5.5], [-1.711, -6.668, 5.5], [-1.711, -2.596, 5.5], [-1.711, -18.882, 5.5], [-4.453, -13.69, 5.5], [-4.453, -9.619, 5.5], [-4.453, -5.548, 5.5], [-4.453, -1.476, 5.5], [-4.453, -17.761, 5.5], [-2.544, -12.838, 5.966], [-2.544, -8.766, 5.966], [-2.544, -4.695, 5.966], [-2.544, -0.624, 5.966], [-2.544, -16.909, 5.966], [-5.286, -15.663, 5.967], [-5.286, -11.592, 5.967], [-5.286, -7.52, 5.967], [-5.286, -3.449, 5.967], [-5.286, -19.734, 5.967], [-0.574, -13.67, 6.246], [-0.574, -9.599, 6.246], [-0.574, -5.528, 6.246], [-0.574, -1.456, 6.246], [-0.574, -17.742, 6.246], [-3.316, -14.83, 6.247], [-3.316, -10.759, 6.247], [-3.316, -6.688, 6.247], [-3.316, -2.616, 6.247], [-3.316, -18.901, 6.247], [-0.205, -14.808, 7.864], [-0.205, -10.737, 7.864], [-0.205, -6.666, 7.864], [-0.205, -2.594, 7.864], [-0.205, -18.88, 7.864], [-2.948, -13.691, 7.864], [-2.948, -9.62, 7.864], [-2.948, -5.548, 7.864], [-2.948, -1.477, 7.864], [-2.948, -17.762, 7.864], [-0.978, -12.835, 8.377], [-0.978, -8.764, 8.377], [-0.978, -4.693, 8.377], [-0.978, -0.621, 8.377], [-0.978, -16.907, 8.377], [-3.72, -15.663, 8.376], [-3.72, -11.592, 8.376], [-3.72, -7.521, 8.376], [-3.72, -3.449, 8.376], [-3.72, -19.735, 8.376], [-4.494, -13.685, 8.829], [-4.494, -9.614, 8.829], [-4.494, -5.542, 8.829], [-4.494, -1.471, 8.829], [-4.494, -17.756, 8.829], [-1.752, -14.814, 8.829], [-1.752, -10.743, 8.829], [-1.752, -6.672, 8.829], [-1.752, -2.6, 8.829], [-1.752, -18.886, 8.829], [-4.154, -14.809, 10.338], [-4.168, -10.737, 10.333], [-4.172, -6.67, 10.332], [-4.172, -2.595, 10.33], [-4.169, -18.878, 10.33], [-1.412, -13.686, 10.339], [-1.428, -9.617, 10.331], [-1.431, -5.543, 10.33], [-1.429, -1.469, 10.334], [-1.424, -17.758, 10.334], [-4.933, -12.848, 10.818], [-4.96, -8.776, 10.796], [-4.958, -4.709, 10.801], [-4.943, -0.632, 10.812], [-4.951, -16.916, 10.806], [-2.194, -15.65, 10.82], [-2.214, -11.582, 10.804], [-2.206, -7.51, 10.811], [-2.219, -3.433, 10.8], [-2.22, -19.723, 10.795], [-2.961, -13.68, 11.309], [-2.98, -9.613, 11.281], [-2.981, -5.54, 11.277], [-2.98, -1.465, 11.3], [-2.98, -17.754, 11.286], [-0.219, -14.815, 11.312], [-0.241, -10.742, 11.288], [-0.24, -6.674, 11.3], [-0.238, -2.6, 11.278], [-0.237, -18.884, 11.282], [-2.588, -14.807, 12.84], [-2.605, -10.726, 12.844], [-2.646, -6.66, 12.824], [-2.64, -2.594, 12.835], [-2.611, -18.88, 12.827], [-5.325, -13.689, 12.837], [-5.357, -9.617, 12.822], [-5.384, -5.549, 12.832], [-5.384, -1.481, 12.823], [-5.342, -17.771, 12.841], [-3.358, -12.82, 13.25], [-3.399, -8.742, 13.182], [-3.416, -4.66, 13.183], [-3.404, -0.614, 13.244], [-3.388, -16.891, 13.204], [-0.618, -15.675, 13.254], [-0.651, -11.608, 13.202], [-0.67, -7.531, 13.239], [-0.673, -3.484, 13.181], [-0.653, -19.757, 13.183], [-1.424, -13.682, 13.703], [-1.449, -9.598, 13.709], [-1.5, -5.547, 13.7], [-1.479, -1.488, 13.679], [-1.463, -17.75, 13.664], [-4.167, -14.814, 13.718], [-4.213, -10.745, 13.673], [-4.227, -6.655, 13.686], [-4.241, -2.597, 13.69], [-4.19, -18.899, 13.709], [-4.476, -6.594, 15.852], [-3.212, -24.457, 15.943], [-4.771, -11.537, 15.696], [-3.412, -9.103, 15.948], [-7.19, -6.458, 15.779], [-5.952, -24.325, 15.942], [-4.708, -16.743, 15.858], [-3.686, -14.138, 15.804], [-7.5, -11.705, 15.856], [-6.208, -9.083, 15.816], [-4.506, -21.954, 15.785], [-3.434, -19.354, 15.821], [-7.458, -16.93, 15.68], [-6.428, -14.305, 15.802], [-7.283, -21.857, 15.839], [-6.124, -19.384, 15.945], [-6.048, -7.499, 18.316], [-4.656, -25.306, 18.371], [-6.137, -12.591, 18.277], [-4.741, -10.049, 18.332], [-3.3, -7.484, 18.36], [-7.389, -25.306, 18.383], [-6.132, -17.641, 18.296], [-4.793, -15.108, 18.312], [-3.406, -12.578, 18.284], [-7.476, -10.048, 18.343], [-6.028, -22.726, 18.36], [-4.718, -20.208, 18.358], [-3.384, -17.655, 18.309], [-7.539, -15.13, 18.3], [-3.284, -22.748, 18.352], [-7.474, -20.193, 18.352], [-7.466, -8.36, 20.835], [-6.095, -5.816, 20.835], [-7.466, -13.45, 20.835], [-6.095, -10.905, 20.835], [-4.724, -8.36, 20.835], [-3.353, -5.816, 20.835], [-7.466, -18.539, 20.835], [-6.095, -15.994, 20.835], [-4.724, -13.45, 20.835], [-3.353, -10.905, 20.835], [-7.466, -23.628, 20.835], [-6.095, -21.084, 20.835], [-4.724, -18.539, 20.835], [-3.353, -15.994, 20.835], [-4.724, -23.628, 20.835], [-3.353, -21.084, 20.835], [-4.724, -6.664, 23.202], [-3.353, -24.476, 23.202], [-4.724, -11.753, 23.202], [-3.353, -9.209, 23.202], [-7.466, -6.664, 23.202], [-6.095, -24.476, 23.202], [-4.724, -16.842, 23.202], [-3.353, -14.298, 23.202], [-7.466, -11.753, 23.202], [-6.095, -9.209, 23.202], [-4.724, -21.932, 23.202], [-3.353, -19.387, 23.202], [-7.466, -16.842, 23.202], [-6.095, -14.298, 23.202], [-7.466, -21.932, 23.202], [-6.095, -19.387, 23.202]]}, "structure_relaxed_by_DFT": {"cell_angstrom": [[-5.485, 0.0, 0.0], [0.0, -20.357, 0.0], [0.0, 0.0, 28.702]], "elements": ["B", "B", "B", "B", "B", "B", "B", "B", "B", "B", "Os", "Os", "Os", "Os", "Os", "Os", "Os", "Os", "Os", "Os", "B", "B", "B", "B", "B", "B", "B", "B", "B", "B", "B", "B", "B", "B", "B", "B", "B", "B", "B", "B", "Os", "Os", "Os", "Os", "Os", "Os", "Os", "Os", "Os", "Os", "B", "B", "B", "B", "B", "B", "B", "B", "B", "B", "B", "B", "B", "B", "B", "B", "B", "B", "B", "B", "Os", "Os", "Os", "Os", "Os", "Os", "Os", "Os", "Os", "Os", "B", "B", "B", "B", "B", "B", "B", "B", "B", "B", "B", "B", "B", "B", "B", "B", "B", "B", "B", "B", "Os", "Os", "Os", "Os", "Os", "Os", "Os", "Os", "Os", "Os", "B", "B", "B", "B", "B", "B", "B", "B", "B", "B", "Au", "Au", "Au", "Au", "Au", "Au", "Au", "Au", "Au", "Au", "Au", "Au", "Au", "Au", "Au", "Au", "Au", "Au", "Au", "Au", "Au", "Au", "Au", "Au", "Au", "Au", "Au", "Au", "Au", "Au", "Au", "Au", "Au", "Au", "Au", "Au", "Au", "Au", "Au", "Au", "Au", "Au", "Au", "Au", "Au", "Au", "Au", "Au", "Au", "Au", "Au", "Au", "Au", "Au", "Au", "Au", "Au", "Au", "Au", "Au", "Au", "Au", "Au", "Au"], "positions_angstrom": [[-1.711, -14.81, 5.5], [-1.711, -10.739, 5.5], [-1.711, -6.668, 5.5], [-1.711, -2.596, 5.5], [-1.711, -18.882, 5.5], [-4.453, -13.69, 5.5], [-4.453, -9.619, 5.5], [-4.453, -5.548, 5.5], [-4.453, -1.476, 5.5], [-4.453, -17.761, 5.5], [-2.544, -12.838, 5.966], [-2.544, -8.766, 5.966], [-2.544, -4.695, 5.966], [-2.544, -0.624, 5.966], [-2.544, -16.909, 5.966], [-5.286, -15.663, 5.967], [-5.286, -11.592, 5.967], [-5.286, -7.52, 5.967], [-5.286, -3.449, 5.967], [-5.286, -19.734, 5.967], [-0.574, -13.67, 6.246], [-0.574, -9.599, 6.246], [-0.574, -5.528, 6.246], [-0.574, -1.456, 6.246], [-0.574, -17.742, 6.246], [-3.316, -14.83, 6.247], [-3.316, -10.759, 6.247], [-3.316, -6.688, 6.247], [-3.316, -2.616, 6.247], [-3.316, -18.901, 6.247], [-0.205, -14.808, 7.864], [-0.205, -10.737, 7.864], [-0.205, -6.666, 7.864], [-0.205, -2.594, 7.864], [-0.205, -18.88, 7.864], [-2.948, -13.691, 7.864], [-2.948, -9.62, 7.864], [-2.948, -5.548, 7.864], [-2.948, -1.477, 7.864], [-2.948, -17.762, 7.864], [-0.978, -12.835, 8.377], [-0.978, -8.764, 8.377], [-0.978, -4.693, 8.377], [-0.978, -0.621, 8.377], [-0.978, -16.907, 8.377], [-3.72, -15.663, 8.376], [-3.72, -11.592, 8.376], [-3.72, -7.521, 8.376], [-3.72, -3.449, 8.376], [-3.72, -19.735, 8.376], [-4.494, -13.685, 8.829], [-4.494, -9.614, 8.829], [-4.494, -5.542, 8.829], [-4.494, -1.471, 8.829], [-4.494, -17.756, 8.829], [-1.752, -14.814, 8.829], [-1.752, -10.743, 8.829], [-1.752, -6.672, 8.829], [-1.752, -2.6, 8.829], [-1.752, -18.886, 8.829], [-4.167, -14.803, 10.322], [-4.176, -10.733, 10.316], [-4.183, -6.664, 10.317], [-4.182, -2.589, 10.315], [-4.177, -18.872, 10.316], [-1.425, -13.694, 10.322], [-1.436, -9.626, 10.316], [-1.439, -5.552, 10.315], [-1.441, -1.478, 10.318], [-1.433, -17.764, 10.316], [-4.946, -12.839, 10.809], [-4.962, -8.772, 10.79], [-4.966, -4.699, 10.794], [-4.96, -0.622, 10.794], [-4.961, -16.909, 10.798], [-2.203, -15.658, 10.811], [-2.219, -11.588, 10.798], [-2.218, -7.519, 10.794], [-2.224, -3.443, 10.795], [-2.219, -19.726, 10.791], [-2.966, -13.686, 11.292], [-2.98, -9.62, 11.282], [-2.983, -5.547, 11.273], [-2.985, -1.471, 11.282], [-2.98, -17.759, 11.278], [-0.224, -14.81, 11.292], [-0.24, -10.738, 11.278], [-0.242, -6.67, 11.281], [-0.241, -2.593, 11.274], [-0.236, -18.877, 11.281], [-2.608, -14.808, 12.834], [-2.629, -10.732, 12.853], [-2.659, -6.663, 12.827], [-2.659, -2.596, 12.835], [-2.626, -18.878, 12.826], [-5.348, -13.687, 12.832], [-5.373, -9.616, 12.826], [-5.403, -5.543, 12.835], [-5.396, -1.476, 12.829], [-5.368, -17.762, 12.849], [-3.376, -12.818, 13.213], [-3.41, -8.74, 13.171], [-3.429, -4.664, 13.172], [-3.424, -0.6, 13.191], [-3.41, -16.889, 13.177], [-0.631, -15.675, 13.214], [-0.669, -11.608, 13.178], [-0.685, -7.537, 13.193], [-0.684, -3.474, 13.174], [-0.663, -19.752, 13.172], [-1.43, -13.695, 13.711], [-1.456, -9.602, 13.702], [-1.499, -5.556, 13.707], [-1.49, -1.489, 13.675], [-1.466, -17.77, 13.706], [-4.172, -14.798, 13.722], [-4.215, -10.724, 13.703], [-4.234, -6.649, 13.681], [-4.24, -2.584, 13.723], [-4.196, -18.891, 13.698], [-4.454, -6.576, 15.837], [-3.181, -24.448, 15.9], [-4.782, -11.576, 15.7], [-3.473, -9.109, 15.912], [-7.17, -6.466, 15.768], [-5.922, -24.307, 15.918], [-4.756, -16.72, 15.82], [-3.69, -14.168, 15.809], [-7.514, -11.694, 15.822], [-6.261, -9.106, 15.791], [-4.458, -21.932, 15.774], [-3.479, -19.315, 15.79], [-7.504, -16.861, 15.687], [-6.434, -14.254, 15.807], [-7.229, -21.834, 15.833], [-6.175, -19.328, 15.91], [-6.031, -7.515, 18.264], [-4.662, -25.318, 18.318], [-6.127, -12.604, 18.241], [-4.75, -10.056, 18.283], [-3.282, -7.496, 18.304], [-7.391, -25.319, 18.318], [-6.13, -17.644, 18.259], [-4.793, -15.114, 18.29], [-3.394, -12.579, 18.246], [-7.485, -10.057, 18.298], [-6.028, -22.732, 18.324], [-4.73, -20.215, 18.291], [-3.385, -17.666, 18.249], [-7.547, -15.139, 18.271], [-3.284, -22.763, 18.297], [-7.483, -20.198, 18.303], [-7.458, -8.378, 20.734], [-6.087, -5.834, 20.734], [-7.458, -13.468, 20.734], [-6.087, -10.923, 20.734], [-4.715, -8.378, 20.734], [-3.344, -5.834, 20.734], [-7.458, -18.557, 20.734], [-6.087, -16.012, 20.734], [-4.715, -13.468, 20.734], [-3.344, -10.923, 20.734], [-7.458, -23.646, 20.734], [-6.087, -21.101, 20.734], [-4.715, -18.557, 20.734], [-3.344, -16.012, 20.734], [-4.715, -23.646, 20.734], [-3.344, -21.101, 20.734], [-4.715, -6.682, 23.102], [-3.344, -24.494, 23.102], [-4.715, -11.771, 23.102], [-3.344, -9.227, 23.102], [-7.458, -6.682, 23.102], [-6.087, -24.494, 23.102], [-4.715, -16.86, 23.102], [-3.344, -14.316, 23.102], [-7.458, -11.771, 23.102], [-6.087, -9.227, 23.102], [-4.715, -21.95, 23.102], [-3.344, -19.405, 23.102], [-7.458, -16.86, 23.102], [-6.087, -14.316, 23.102], [-7.458, -21.95, 23.102], [-6.087, -19.405, 23.102]]}, "work_of_adhesion_is_capped": "The calculated work to part is larger than the metal's own work of cohesion, so the work of adhesion is the latter. The work to part is the interface's, and a margin of under about 0.1 J/m² doesn't settle which would break first.", "run_times": ["search of a film's placings with PET-MAD (184 atoms): 125 s on 16 vCPUs (Intel Xeon).", "r²SCAN+rVV10 relaxation of a slab, 5 runs (64 to 184 atoms): 139 to 1,629 s each on 16 vCPUs (AMD EPYC, Intel Xeon)."]}